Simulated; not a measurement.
{"formula": "YAl3C3", "space_group": "P6_3/mmc", "property": "Seebeck coefficient against doping and temperature", "of": {"carriers": "holes"}, "method": {"name": "Boltzmann equation at a constant relaxation time, on r²SCAN's bands with spin–orbit coupling", "program": "The DFT code and BoltzTraP2 26.3.1", "known_error": "In our tests on 18 doped crystals with gaps under 1 eV in r²SCAN, it missed 76 measured coefficients by 24 μV/K in the median, and nine in ten by under 100. Our checks add no k-points between the lines that a note describes, so a value can occasionally be off by several times what they show, above all where many bands cross near an edge, as in a supercell."}, "notes": ["Each mass is that of one parabolic band with as many holes and the same conductivity or Seebeck coefficient. Those are of the holes alone, and count the undoped crystal's own among them.", "The values without an axis are for grains of all orientations side by side.", "While one sign of carrier conducts, the coefficient depends on how the relaxation time changes with energy, and not on its length. The second set of values has scattering in proportion to the density of states, which in doped crystals missed measurements by more, nearly always falling short, and sometimes had the wrong sign.", "Doping only moves the Fermi level in the static crystal's bands, which is crude at 10²¹ per cm³. Phonon drag and polarons are left out, and whether the crystal can be so doped or so heated isn't calculated.", "The remaining notes are on the crystal's structure and ground state.", "In an intermetallic compound, boride, carbide or silicide of a transition metal, the gap in r²SCAN can be too wide as well as too narrow."], "caution": "Some of these results are doubtful; see the notes after them.", "structure": {"cell": {"a": 3.421, "c": 17.275}, "sites": [["Y", "2a", 0, 0, 0], ["Al", "2c", "1/3", "2/3", 0.25], ["Al", "4f", "1/3", "2/3", 0.6342], ["C", "2d", "1/3", "2/3", 0.75], ["C", "4f", "1/3", "2/3", 0.0935]], "relaxed_in": "r²SCAN", "starting_structure": "a calculated one from the Materials Project"}, "values": {"net_doping_per_cm3": [1e+18, 1e+19, 1e+20, 1e+21], "seebeck_coefficient_microvolt_per_K": {"300 K": [360, 216, 73, 36], "600 K": [-44, 160, 139, 68], "900 K": [-78, -20, 169, 96]}, "seebeck_coefficient_with_scattering_by_density_of_states_microvolt_per_K": {"300 K": [332, 166, 34, 1], "600 K": [62, 164, 73, -1], "900 K": [1, 37, 94, 6]}, "seebeck_coefficient_by_axis_microvolt_per_K": {"a": {"300 K": [272, 221, 83, 56], "600 K": [-246, -1, 172, 100], "900 K": [-212, -166, 180, 132]}, "c": {"300 K": [391, 214, 69, null], "600 K": [201, 250, 125, null], "900 K": [141, 169, 162, null]}}, "conductivity_over_relaxation_time_1e18_per_ohm_m_s": {"300 K": [0.082, 0.75, 6.2, 34], "600 K": [0.7, 0.91, 5.6, 33], "900 K": [2.5, 2.5, 5.2, 32]}, "conductivity_over_relaxation_time_by_axis_1e18_per_ohm_m_s": {"a": {"300 K": [0.032, 0.27, 2.5, 29], "600 K": [0.58, 0.49, 2.5, 29], "900 K": [2.4, 2.1, 2.9, 28]}, "c": {"300 K": [0.18, 1.7, 14, null], "600 K": [0.95, 1.8, 12, null], "900 K": [2.9, 3.3, 9.9, null]}}, "undoped_seebeck_coefficient_microvolt_per_K": {"300 K": -68, "600 K": -76, "900 K": -84}, "undoped_seebeck_coefficient_with_scattering_by_density_of_states_microvolt_per_K": {"300 K": 121, "600 K": 39, "900 K": -4}, "undoped_seebeck_coefficient_by_axis_microvolt_per_K": {"a": {"300 K": -376, "600 K": -266, "900 K": -216}, "c": {"300 K": 301, "600 K": 183, "900 K": 137}}, "undoped_conductivity_over_relaxation_time_1e18_per_ohm_m_s": {"300 K": 0.032, "600 K": 0.71, "900 K": 2.6}, "undoped_conductivity_over_relaxation_time_by_axis_1e18_per_ohm_m_s": {"a": {"300 K": 0.026, "600 K": 0.61, "900 K": 2.4}, "c": {"300 K": 0.043, "600 K": 0.9, "900 K": 2.9}}, "undoped_carriers_of_each_sign_per_cm3": {"300 K": 1.9e+17, "600 K": 4.9e+18, "900 K": 2e+19}, "fermi_level_below_the_valence_band_top_eV": {"300 K": [-0.06, 0.01, 0.13, 0.4], "600 K": [-0.09, -0.04, 0.11, 0.39], "900 K": [-0.08, -0.07, 0.06, 0.36]}, "conductivity_mass_in_electron_masses": {"300 K": [0.37, 0.38, 0.45, 0.82], "600 K": [0.44, 0.44, 0.5, 0.85], "900 K": [0.53, 0.53, 0.58, 0.89]}, "seebeck_mass_in_electron_masses": {"300 K": [0.51, 0.51, 0.54, 1.2], "600 K": [0.55, 0.55, 0.6, 1.2], "900 K": [0.65, 0.65, 0.7, 1.1]}, "highest_power_factor_over_relaxation_time_1e10_W_per_m_K2_s": {"300 K": null, "600 K": null, "900 K": 29}, "doping_at_that_power_factor_per_cm3": {"300 K": null, "600 K": null, "900 K": 1e+21}, "seebeck_coefficient_at_that_power_factor_microvolt_per_K": {"300 K": null, "600 K": null, "900 K": 96}, "with_a_coefficient_of_at_least_100_microvolt_per_K": {"highest_power_factor_over_relaxation_time_1e10_W_per_m_K2_s": {"300 K": 4.0, "600 K": 12, "900 K": 29}, "doping_at_that_power_factor_per_cm3": {"300 K": 3e+19, "600 K": 2e+20, "900 K": 9e+20}, "seebeck_coefficient_at_that_power_factor_microvolt_per_K": {"300 K": 138, "600 K": 101, "900 K": 100}}, "gap_of_these_bands_eV": 0.22}, "ground_state": {"method": "r²SCAN", "program": "dft", "energy_above_hull_meV_per_atom": 0, "magnetic_order": "none"}, "notes_on_the_results": {"notes": ["The undoped crystal's own electrons and holes change the coefficient by 10 μV/K or more up to 10¹⁸ per cm³ at 300 K, up to 10¹⁹ at 600 K and up to 10²⁰ at 900 K, and the second set's often at heavier doping and lower temperature too. Those values, of which some even have their sign reversed, hang on the gap, and on giving electrons and holes the same relaxation time. r²SCAN usually makes a gap too narrow. HSE06 gives these bands a gap of 0.60 eV.", "The bands have a gap of 0.22 eV, against a gap of 0.22 eV without spin–orbit coupling.", "The sums count the calculated bands' states within 1.2 eV of the band edges, with BoltzTraP2's limit on the Fermi function's argument (fd._FD_XMAX) set to 60. For the second set, our script finds the mean squared velocity at each energy in bins of 0.005 meV, on up to eight randomly shifted k-meshes.", "BoltzTraP2 interpolated the bands from 217 k-points that symmetry leaves distinct, and misses further points near the edges by about 1 meV. The crystal's lattice planes lie up to 17.3 Å apart, so each k-point near a band edge was put on a line of 12 across the zone, at right angles to those planes. As a check, the sums were repeated with lines of half as many, and with a Fourier series that is smoother from one line to the next, and on a coarser mesh of the interpolated bands, each time with other random shifts. That changes the given tables of Seebeck coefficients and conductivities by 5% or less, with a coefficient's size taken as at least 86 μV/K and at most 500. Any that it changes by over 5%, or doesn't give, is null, as is an axis's coefficient wherever its conductivity is. So is any mass or power factor that rests on one, or itself changes by over 10%, or whose best doping isn't settled.", "The undoped values hang on the gap, and the coefficient above all on the assumption that electrons and holes have the same relaxation time. At 300 and 600 K the two sets disagree even in its sign, so the bands alone don't settle it.", "The highest power factor is sought among the dopings of 10¹⁷ to 10²¹ per cm³ that give the coefficient the carriers' own sign, and leave the Fermi level within 0.5 eV of the gap. At 900 K it is still rising at one of those limits. At 900 K its coefficient is under 100 μV/K in size, so the carriers' own conduction of heat would leave a poor thermoelectric."]}, "run_times": {"this_property": ["r²SCAN+SOC single point with band energies, 3 runs (14 atoms, 162 k-points): from 8 s (bands at 32 k-points) to 15 s (bands at 78 k-points) on 16 vCPUs (AMD EPYC), summing to 35 s.", "r²SCAN+SOC single point with band energies (14 atoms, 162 k-points, bands at 119 k-points): 1.9 min on 4 vCPUs (Intel Xeon).", "BoltzTraP2, band interpolation and Boltzmann transport, 4 runs (14 atoms, 9 bands): from 11 s (169 irreducible k-points) to 24 s (217 irreducible k-points) on 4 vCPUs (AMD EPYC), summing to 60 s.", "Together these used 21 vCPU-minutes."]}}